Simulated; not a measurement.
{"what": "The passage of one Ni atom through monolayer 1T-PtS₂ with two S vacancies, one in each face and as close as they can be.", "series": ["Metals through monolayer 1T-PtS₂ with two S vacancies, one in each face and as close as they can be (the metal changes)", "Ni through openings in monolayer 1T-PtS₂ (the opening changes)", "Ni through sheets with two chalcogen vacancies, one in each face and as close as they can be (the sheet changes)"], "method": "Plane-wave PAW DFT in our DFT code, with a smooth cutoff about 570 eV, Gaussian smearing of 0.01 eV, a dipole correction and a search for lower electronic states at each minimum and top. Structures, and every value that names no other method, are from r²SCAN+rVV10 on Γ alone, at its own lattice constant. The values of HSE06+rVV10, rev-vdW-DF2, RPBE are single points at those structures, and not their own minima or saddles. HSE06's rVV10 has our DFT code's own fitted damping. RPBE has no dispersion. Each value under energies includes the change that r²SCAN+rVV10 gave on a Γ-centred 3×3 k-mesh. The periodic cell is neutral, with one guest, and the sheet free-standing, with no substrate, metal film or field. Energies are static, with no zero-point or thermal terms, and with collinear spin and no spin–orbit coupling.", "search": "The learned potential PET-MAD-S 1.6 proposed the structures: it dropped the atom on up to ten spots of each face (or of one, where they're alike) and put it at 16 random places in the sheet, all within 3.3 Å of the defect's middle, and relaxed 15 ways through, of which 3 had their minima relaxed in DFT. The minima and tops given here were then relaxed in r²SCAN+rVV10, with every atom free and the cell fixed, the tops by a climbing elastic band. The atom was also dropped into the widest channel in r²SCAN+rVV10 itself. The path is the lowest over all those hops, which may be joined through copies by symmetry. Hops that looked far lower than the highest weren't climbed. No path was tried on which the atom stays behind in place of one of the sheet's, so a lower route may exist.", "lab_check": "The barriers are unchecked, as we found no measured one for a metal's passage through a known opening. Against related measurements, mostly on supported sheets or bulk crystals, r²SCAN+rVV10 missed two of our marks. Taking a top under the free atom's energy plus 0.3 eV as passable, it gave 4 of 5 reported outcomes (3 of them inferred with DFT's help), but not the only one that was blocked, Au at bilayer silica. For K on graphene it gave a binding 46% (0.46 eV) stronger, and a height just over 7% lower, than those on graphite, against marks of 25% and 7%. It met our marks on 6 bond lengths in graphene's holes (1.2% off on average; 4 are EXAFS fits of N-doped carbon powders) and on adatoms' sites and magnetism (5 of 6 right, but not Co's site).", "known_errors": "The search can miss a lower path or minimum. A second one, with other random starts and twice the effort, moved 5 of 58 random cases' barriers by over 0.1 eV: one down by 0.4 eV (53%), and four up by 8 to 14%. Another learned potential led DFT to a barrier over 0.1 eV lower in 2 of 27 (by 4 to 5%), and to such a deeper minimum in 1 of 28 (by 7% of its binding). Cells about twice as large moved 10 barriers by 0.05 eV on average (1.5% of their mean, but 45% of the smallest), and their binding energies by up to 7%, though the cases that depend most on the k-mesh weren't among them. In 4 cases VASP, on the same structures, differed by up to 0.02 eV in the barrier (at most 8%) and up to 0.13 eV in the binding energy (29% of that one).", "definitions": "A minimum counts if the guest has pulled none of the sheet's atoms from its place and lies within 4.1 Å of the defect's axis, or else only where no other was found. A landing is the lowest such one that an atom dropped from that side relaxed into, which can lie within the sheet, or at which the proposed paths stopped at over 1.8 Å from the middle on that side, if the way from there has the same top. A barrier is the path's top over that landing, so it leaves out the energy to get away again afterwards. The binding energy is the free atom's and the empty sheet's, less that of the deepest minimum that counts, which needn't lie on the path. A height is over the sheet's middle plane, as that lies about the atom. The solid metal is fcc Ni.", "empty_sheet": {"cell": "Pt16S30", "unstrained_lattice_constant_A": 3.524, "faces_are_alike": true, "widest_straight_channel_radius_to_the_nuclei_A": 1.9, "cell_moment_muB": {"r²SCAN+rVV10": 0.0, "HSE06+rVV10": 0.0, "rev-vdW-DF2": 0.0, "RPBE": 0.0}, "highest_filled_and_lowest_empty_level_from_the_upper_vacuum_eV": {"r²SCAN+rVV10": [-6.14, -5.29], "HSE06+rVV10": [-6.33, -5.17]}, "about": "This is the lowest form that was found from starts near the plain cut. One whose atoms have hopped to other sites could be lower.", "largest_move_as_the_opening_relaxed_A": 0.17}, "free_atom_moment_muB": {"r²SCAN+rVV10": 2.0, "HSE06+rVV10": 2.0, "rev-vdW-DF2": 2.0, "RPBE": 2.0}, "outcome": "In r²SCAN+rVV10 the cell's moment is 0 μB at the upper landing and 2 at the top, so the barrier assumes that the spin changes freely on the way. In r²SCAN+rVV10 the opening holds the atom 1.6 eV more tightly than the perfect sheet does, so getting away costs more than passing.", "energies": {"barrier_from_above_eV": {"r²SCAN+rVV10": 1.04, "HSE06+rVV10": 0.67, "rev-vdW-DF2": 1.22, "RPBE": 1.08}, "binding_energy_eV": {"r²SCAN+rVV10": 4.56, "HSE06+rVV10": 3.95, "rev-vdW-DF2": 4.52, "RPBE": 3.67}, "top_over_the_free_atom_eV": {"r²SCAN+rVV10": -3.52, "HSE06+rVV10": -3.28, "rev-vdW-DF2": -3.3, "RPBE": -2.59}, "deepest_minimum_over_the_solid_metal_eV": {"r²SCAN+rVV10": 0.29}, "top_over_the_solid_metal_eV": {"r²SCAN+rVV10": 1.33}, "deepest_minimum_over_an_adatom_on_the_perfect_sheet_eV": {"r²SCAN+rVV10": -1.63, "HSE06+rVV10": -2.15, "rev-vdW-DF2": -1.35, "RPBE": -1.23}, "top_over_an_adatom_on_the_perfect_sheet_eV": {"r²SCAN+rVV10": -0.6, "HSE06+rVV10": -1.48, "rev-vdW-DF2": -0.13, "RPBE": -0.14}}, "rates": {"about": "log₁₀ of the passages a second of an atom at the upper landing, by Arrhenius's law with an assumed, and not calculated, attempt frequency of 10¹³ per second. It leaves out getting away on the far side, and the atom's leaving by easier ways.", "at_100_C": {"r²SCAN+rVV10": -1.0, "HSE06+rVV10": 4.0, "rev-vdW-DF2": -3.5, "RPBE": -1.6, "spread_in_decades": 7.4}, "at_400_C": {"r²SCAN+rVV10": 5.2, "HSE06+rVV10": 8.0, "rev-vdW-DF2": 3.9, "RPBE": 4.9, "spread_in_decades": 4.1}}, "landing_from_above": {"height_A": 1.34, "nearest_neighbours_A": {"Pt": [2.39, 2.39, 2.39]}, "guest_hirshfeld_moment_muB": 0.36, "guest_bader_charge_e": 0.37, "largest_move_of_a_sheet_atom_A": 0.1, "cell_moment_muB": {"r²SCAN+rVV10": 0.0, "HSE06+rVV10": 0.0, "rev-vdW-DF2": 0.0, "RPBE": 0.0}, "highest_filled_and_lowest_empty_level_from_the_upper_vacuum_eV": {"r²SCAN+rVV10": [-5.96, -5.04], "HSE06+rVV10": [-6.17, -4.93]}}, "top_of_the_path": {"height_A": 1.59, "nearest_neighbours_A": {"Pt": [2.41, 2.47], "S": [2.46]}, "guest_hirshfeld_moment_muB": 1.06, "guest_bader_charge_e": 0.56, "largest_move_of_a_sheet_atom_A": 0.29, "cell_moment_muB": {"r²SCAN+rVV10": 2.0, "HSE06+rVV10": 2.0, "rev-vdW-DF2": 0.0, "RPBE": 2.0}, "highest_filled_and_lowest_empty_level_from_the_upper_vacuum_eV": {"r²SCAN+rVV10": [-5.62, -5.14], "HSE06+rVV10": [-6.02, -5.04]}, "energy_of_bending_the_sheet_alone_eV": 0.63}, "path": {"about": "From above to below, in r²SCAN+rVV10, without the finer mesh. Energies count from the landing from above, and the images' include the smearing's entropy.", "steps": [{"minimum_eV": 0.0, "height_A": 1.34, "nearest_neighbours_A": {"Pt": [2.39, 2.39, 2.39]}}, {"hop": "climbed", "images_height_A": [1.34, 1.5, 1.59, 1.07, 1.07], "images_eV": [0.0, 0.56, 1.15, 0.77, 0.77], "images_cell_moment_muB": [0.0, 0.0, 2.0, 2.0, 2.0]}, {"minimum_eV": 0.77, "height_A": 1.07, "nearest_neighbours_A": {"S": [2.2, 2.29], "Pt": [2.43, 2.58, 2.73]}}, {"hop": "a copy of another by symmetry", "top_eV": 1.03, "images_height_A": [1.07, 1.44, 1.59, 1.77, 1.63, 1.18], "images_eV": [0.77, 1.01, 1.03, 0.83, 0.66, 0.59], "images_cell_moment_muB": [2.0, 2.0, 2.0, 2.0, 2.0, 2.0]}, {"minimum_eV": 0.59, "height_A": 1.18, "nearest_neighbours_A": {"S": [2.16, 2.16, 2.37], "Pt": [2.44]}}, {"hop": "climbed", "top_eV": 0.99, "images_height_A": [1.18, 1.09, 1.08, 0.91, 0.66], "images_eV": [0.59, 0.99, 0.86, 0.76, 0.61], "images_cell_moment_muB": [2.0, 2.0, 0.0, 0.0, 0.0]}, {"minimum_eV": 0.61, "height_A": 0.66, "nearest_neighbours_A": {"S": [2.14, 2.17, 2.18], "Pt": [2.51, 2.51, 2.64]}}, {"hop": "a copy of another by symmetry", "top_eV": 1.02, "images_height_A": [0.66, 0.15, -0.34, -0.33, -0.75, -1.18], "images_eV": [0.61, 0.9, 1.02, 0.06, 0.7, 0.59], "images_cell_moment_muB": [0.0, 0.0, 0.0, 0.0, 2.0, 2.0], "its_dips_relaxed": [{"minimum_eV": 0.0, "height_A": -0.22, "nearest_neighbours_A": {"S": [2.22, 2.23, 2.26, 2.31], "Pt": [2.38]}}]}, {"minimum_eV": 0.59, "height_A": -1.18, "nearest_neighbours_A": {"S": [2.16, 2.16, 2.37], "Pt": [2.44]}}, {"hop": "climbed", "top_eV": 1.03, "images_height_A": [-1.18, -1.63, -1.77, -1.59, -1.44, -1.07], "images_eV": [0.59, 0.66, 0.83, 1.03, 1.01, 0.77], "images_cell_moment_muB": [2.0, 2.0, 2.0, 2.0, 2.0, 2.0]}, {"minimum_eV": 0.77, "height_A": -1.07, "nearest_neighbours_A": {"S": [2.2, 2.29], "Pt": [2.43, 2.58, 2.73]}}, {"hop": "a copy of another by symmetry", "images_height_A": [-1.07, -1.07, -1.59, -1.5, -1.34], "images_eV": [0.77, 0.77, 1.15, 0.56, 0.0], "images_cell_moment_muB": [2.0, 2.0, 2.0, 0.0, 0.0]}, {"minimum_eV": 0.0, "height_A": -1.34, "nearest_neighbours_A": {"Pt": [2.39, 2.39, 2.39]}}], "crosses_this_far_from_the_axis_A": 3.0, "higher_paths_tops_eV": [1.21, 1.26, 1.26]}, "structures": {"about": "Cartesian positions in Å, from r²SCAN+rVV10, of the guest and of 24 of the sheet's atoms about its way.", "cell": [[14.094, 0.0, 0.0], [-7.047, 12.206, 0.0], [0.0, 0.0, 16.0]], "empty": ["Pt -0.80 1.38 0.00", "Pt -2.62 4.54 0.00", "S -0.84 3.47 1.19", "S -2.58 2.47 -1.19", "Pt 0.80 -1.38 0.00", "S 2.58 -2.47 1.19", "S 0.84 -3.47 -1.19", "Pt 2.59 1.50 -0.08", "S 4.33 0.50 1.22", "S 2.55 -0.49 -1.29", "Pt 0.87 4.53 -0.05", "S 2.60 3.50 1.22", "S 0.85 2.45 -1.29", "S -0.89 5.57 -1.29", "Pt 4.35 -1.51 -0.05", "S 4.42 2.55 -1.22", "S 2.65 5.58 -1.25", "Pt -4.35 1.51 0.05", "S -2.55 0.49 1.29", "S -4.33 -0.50 -1.22", "S -4.38 3.56 1.29", "Pt -2.59 -1.50 0.08", "S -0.85 -2.45 1.29", "S -2.60 -3.50 -1.22"], "landing_from_above": ["Ni 0.93 0.54 1.33", "Pt -0.85 1.44 0.03", "Pt -2.63 4.56 -0.01", "S -0.86 3.52 1.20", "S -2.65 2.51 -1.24", "Pt 0.82 -1.46 0.03", "S 2.61 -2.51 1.20", "S 0.85 -3.55 -1.24", "Pt 2.62 1.51 -0.04", "S 4.36 0.50 1.23", "S 2.56 -0.49 -1.26", "Pt 0.87 4.54 -0.04", "S 2.61 3.53 1.23", "S 0.85 2.46 -1.26", "S -0.89 5.58 -1.28", "Pt 4.37 -1.52 -0.04", "S 4.46 2.58 -1.26", "S 2.65 5.59 -1.25", "Pt -4.38 1.52 0.04", "S -2.58 0.50 1.28", "S -4.33 -0.50 -1.22", "S -4.39 3.56 1.28", "Pt -2.59 -1.49 0.08", "S -0.86 -2.49 1.28", "S -2.60 -3.50 -1.22"], "top_of_the_path": ["Ni 0.72 1.64 1.53", "Pt -0.90 1.28 -0.22", "Pt -2.60 4.51 0.05", "S -0.74 3.62 1.41", "S -2.65 2.51 -1.26", "Pt 0.81 -1.37 0.04", "S 2.64 -2.50 1.27", "S 0.87 -3.46 -1.16", "Pt 2.60 1.52 -0.06", "S 4.35 0.51 1.23", "S 2.56 -0.49 -1.24", "Pt 0.88 4.54 -0.05", "S 2.59 3.51 1.25", "S 0.84 2.46 -1.33", "S -0.89 5.55 -1.25", "Pt 4.36 -1.51 -0.02", "S 4.45 2.57 -1.26", "S 2.66 5.57 -1.27", "Pt -4.40 1.52 0.00", "S -2.57 0.49 1.17", "S -4.38 -0.50 -1.27", "S -4.39 3.52 1.28", "Pt -2.64 -1.51 0.02", "S -0.89 -2.44 1.26", "S -2.59 -3.53 -1.26"]}, "run_times": ["relaxation with r²SCAN+rVV10 in our DFT code (3 atoms): 8 s on 8 vCPUs (AMD EPYC).", "starting structures, relaxed by the learned potential PET-MAD-S 1.6 (46 atoms): 41 s on 4 vCPUs (AMD EPYC).", "r²SCAN+rVV10 relaxations in our DFT code, with searches for lower electronic states, 31 runs (46 to 47 atoms): 76 to 1,905 s each on 16 vCPUs (AMD EPYC, Intel Xeon).", "a search for resting places and paths, by the learned potential PET-MAD-S 1.6 (47 atoms): 1,117 s on 8 vCPUs (AMD EPYC).", "r²SCAN+rVV10 climbing elastic band in our DFT code, with a search for lower electronic states at its top, 11 runs (47 atoms): 659 to 4,040 s each on 16 vCPUs (AMD EPYC, Intel Xeon).", "single points in our DFT code, with searches for lower electronic states, by r²SCAN+rVV10, rev-vdW-DF2, RPBE, 4 runs (1 to 47 atoms): 300 to 818 s each on 16 vCPUs (AMD EPYC, Intel Xeon).", "HSE06+rVV10 single point in our DFT code, started from r²SCAN+rVV10's, with searches for lower electronic states, 4 runs (1 to 47 atoms): 24 to 42 s each on one H200.", "single points in our DFT code, with searches for lower electronic states, by r²SCAN+rVV10 (46 atoms): 229 s on 16 vCPUs (AMD EPYC).", "r²SCAN+rVV10 relaxation of the solid metal in our DFT code (1 atoms): 24 s on 8 vCPUs (AMD EPYC)."]}